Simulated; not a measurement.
{"formula": "MnV2Se4S2", "space_group": "R3m", "property": "orbital make-up of the electronic states", "method": {"name": "r²SCAN+rVV10, with Löwdin's projections of the states", "program": "our DFT code", "known_error": "In our tests on 61 crystals, our DFT code and VASP agreed within 0.05 eV on a centre and 1 point on a share nine times in ten, but another choice of orbitals often changes a share by 10 to 60% of itself, and typically moves a centre by 0.1 eV, or by 0.3 for an early metal's d and 0.7 for a metal's p."}, "notes": ["Our DFT code projects the states on free atoms' orbitals, made orthogonal by Löwdin's method, and our own script averages over energy, so counts and shares are approximate.", "A shell's centre is the mean energy of the middle 80% of its filled states, over all its element's atoms, and its marks are the means around their 10% and 90% points. Its count includes its share of the bonds, so a formally empty shell has one too.", "Energies are from the Fermi level, and states are counted down to −12 eV, or −17 for V 3d, Se 4p and S 3p. A shell may have gaps between its marks, so its centre is a mean and needn't be a level. Weight in a distant band can pull a mark far out, and the centre too.", "Densities of states are of both spins, and are converged to about 5%, except beside narrow peaks and in dips. Those at the Fermi level are averaged over about 0.1 eV, so beside a steep edge they take in its tail.", "The rest of the states lies in shells that aren't named, such as most elements' outer s, or in no orbital, as between the atoms. Most metals' empty p shells aren't projected on, so their neighbours' counts and shares take in part of that weight.", "These states are calculated without spin–orbit coupling, which would split Se 4p.", "The remaining notes are on the crystal's structure and ground state.", "Without a U, r²SCAN+rVV10 can turn an insulating sulfide or selenide with moments into a metal, as r²SCAN did GaV₄S₈ in our tests, though most such metals had no gap in HSE06 either.", "r²SCAN+rVV10 can give a metal moments that are too large, or that the real one lacks, and can choose the wrong order."], "caution": "The crystal's structure or ground state is in some doubt; see the notes after the results.", "structure": {"cell": {"a": 3.332, "c": 55.571}, "sites": [["Mn", "3a", 0, 0, 0], ["V", "3a", 0, 0, 0.2239], ["V", "3a", 0, 0, 0.775], ["Se", "3a", 0, 0, 0.08], ["Se", "3a", 0, 0, 0.1369], ["Se", "3a", 0, 0, 0.8621], ["Se", "3a", 0, 0, 0.919], ["S", "3a", 0, 0, 0.3082], ["S", "3a", 0, 0, 0.3585]], "relaxed_in": "r²SCAN+rVV10", "starting_structure": "a calculated one from the Alexandria database"}, "values": {"filled_shells": {"Mn 3d": {"electrons_per_atom": 5.3, "centre_eV": -3.65, "lower_mark_eV": -5.4, "upper_mark_eV": -1.7}, "V 3d": {"electrons_per_atom": 3.8, "centre_eV": -2.48, "lower_mark_eV": -6.0, "upper_mark_eV": -1.0}, "Se 4p": {"electrons_per_atom": 4.4, "centre_eV": -3.34, "lower_mark_eV": -5.5, "upper_mark_eV": -1.4}, "S 3p": {"electrons_per_atom": 4.5, "centre_eV": -3.75, "lower_mark_eV": -6.0, "upper_mark_eV": -1.4}}, "states_at_the_fermi_level_per_eV_per_atom": 0.21, "mean_states_per_eV_per_atom_in_ranges_from_the_fermi_level": {"−1.5 to 0 eV": 0.38, "−0.3 to 0 eV": 0.084, "0 to 0.3 eV": 0.58, "0 to 1.5 eV": 0.64}, "shares_at_the_fermi_level_percent": {"S 3p": 39, "V 3d": 32, "Mn 3d": 18, "Se 4p": 6, "the rest": 5}, "states_at_the_fermi_level_per_eV_per_atom_of_its_element": {"Mn 3d": 0.35, "V 3d": 0.3, "Se 4p": 0.028, "S 3p": 0.37}}, "ground_state": {"method": "r²SCAN+rVV10", "program": "our DFT code", "energy_above_hull_meV_per_atom": 134, "magnetic_order": "ferrimagnetic", "kind_of_order_is_decided_in_this_method": false}, "notes_on_the_results": {"notes": ["Within 1.5 eV of the Fermi level the density of states, per eV and atom and averaged over about 0.1 eV, is highest (1.12) at the lower end of that range. Within 1.5 eV of the Fermi level it is lowest (0.063) at −0.20 eV.", "The remaining notes are on the crystal's structure and ground state.", "The crystal's relaxation began in space group P3m1 with 9 atoms in the primitive cell, and didn't keep that symmetry.", "The magnetic order is undecided, since the lowest states are too close to rank with confidence."]}, "run_times": {"this_property": ["Our DFT code, r²SCAN+rVV10 single point with density of states (36 atoms, 108 k-points, 480-point k-mesh for the density of states, spin-polarised): 25 min on 16 vCPUs (AMD EPYC)."]}}